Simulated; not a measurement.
{"formula": "Sc4C", "space_group": "P-3m1", "property": "plasma frequency and Fermi velocity", "method": {"name": "r²SCAN", "program": "The DFT code and BoltzTraP2 26.3.1", "known_error": "In our tests on 28 metals, its plasma frequencies missed the measured ones by 13% in the median and were mostly too high, most of all in the magnets Fe and FeSn, at 1.7 and 2.6 times the measured."}, "notes": ["BoltzTraP2 interpolated the bands from 553 irreducible k-points. The sums over the Fermi surface are at 300 K, without spin–orbit coupling. The plasma frequency is Drude's, unscreened. All electrons are taken to have one mean free path λ, which isn't calculated. Correlations that make electrons heavier are left out.", "These are the figures of the magnetic order that is given, and can change much with that order.", "The remaining notes are on the crystal's structure and ground state.", "r²SCAN can give a metal moments that are too large, or that the real one lacks, and can choose the wrong order."], "caution": "The crystal's structure or ground state is in some doubt; see the notes after the results.", "structure": {"cell": {"a": 3.283, "c": 11.263}, "sites": [["Sc", "2d", "1/3", "2/3", 0.1095], ["Sc", "2d", "1/3", "2/3", 0.3867], ["C", "1a", 0, 0, 0]], "relaxed_in": "r²SCAN", "starting_structure": "a calculated one from the Alexandria database"}, "values": {"plasma_frequency_eV": 2.2, "rms_fermi_velocity_1e5_m_per_s": 2.55, "resistivity_times_mean_free_path_1e-16_ohm_m2": 27.6, "lowest_plasma_frequency_eV": 0.56, "highest_plasma_frequency_eV": 2.67, "resistivity_times_mean_free_path_along_best_axis_1e-16_ohm_m2": 19.0, "resistivity_times_mean_free_path_along_worst_axis_1e-16_ohm_m2": 294, "spin_polarisation_of_current_percent": -25}, "ground_state": {"method": "r²SCAN", "program": "dft", "energy_above_hull_meV_per_atom": 86, "magnetic_order": "ferromagnetic", "kind_of_order_is_decided_in_this_method": false}, "notes_on_the_results": {"notes": ["The plasma frequency is 2.67 eV in the ab plane and 0.56 along c, with a root mean square of 2.20.", "The resistivity times λ is 19.0 × 10⁻¹⁶ Ω m² in the ab plane and 294 along c, with a harmonic mean of 27.6.", "The mean plasma frequency is 1.34 eV for the majority spin and 1.74 eV for the minority spin, which add in squares. In these sums the two spins have 0.24 and 0.36 states per eV and atom, with root-mean-square velocities of 2.46 and 2.62 × 10⁵ m/s. With one relaxation time, the current's spin polarisation is 25%, in favour of the minority spin.", "The remaining notes are on the crystal's structure and ground state.", "The magnetic order is undecided, since the lowest states are too close to rank with confidence."]}, "run_times": {"this_property": ["r²SCAN single point with band energies (5 atoms, 900 k-points, bands at 88 k-points, spin-polarised): 30 s on 4 vCPUs (AMD EPYC).", "r²SCAN single point with band energies, 4 runs (5 atoms, 900 k-points, spin-polarised): from 14 s (bands at 320 k-points) to 19 s (bands at 553 k-points) on 16 vCPUs (AMD EPYC), summing to 63 s.", "BoltzTraP2, band interpolation and Boltzmann transport, 3 runs (5 atoms): from 5 s (9 bands, 88 irreducible k-points) to 6 s (10 bands, 553 irreducible k-points) on 4 vCPUs (Intel Xeon), summing to 16 s.", "Together these used 20 vCPU-minutes."]}}